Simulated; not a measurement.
{"formula": "SrZnV2O7", "space_group": "P2_1/c", "property": "spin–orbit splittings at the band edges", "method": {"name": "r²SCAN with spin–orbit coupling", "program": "dft", "known_error": "In our tests on 11 semiconductors with no atom heavier than tellurium, r²SCAN's split-off energies were typically 5% under the measured ones (in Carrier and Wei, arXiv:cond-mat/0403409), while its gaps are usually too narrow, and its spin splittings have had only one test against measurement (Sakano et al., arXiv:1205.3005)."}, "notes": ["The bands, and so the gap, were made self-consistent with spin–orbit coupling, with no atom moved.", "The crystal has an inversion, which with time reversal keeps every level twofold, so no band's spins are split.", "Coordinates of k are in the reciprocal axes of the conventional cell.", "The remaining notes are on the crystal's structure and ground state.", "In our tests on thirteen oxides of pentavalent V, the gap in r²SCAN was from 13% narrower than the measured one to 30% wider, and more often wider."], "values": {"r²SCAN_gap_without_the_coupling_eV": 3.2, "r²SCAN_gap_with_the_coupling_eV": 3.2, "valence_top_at": "near k = (0.5, 0.17, 0)", "conduction_bottom_at": "zone-boundary point k = (0.5, 0, 0)", "valence_spin_splitting_meV": 0, "valence_spin_splitting_coefficient_α_eV_Å": 0, "conduction_spin_splitting_meV": 0, "conduction_spin_splitting_coefficient_α_eV_Å": 0}, "structure": {"cell": {"a": 7.443, "b": 6.67, "c": 13.38, "beta": 117.52}, "sites": [["Sr", "4e", 0.2281, 0.1494, 0.4766], ["Zn", "4e", 0.2093, 0.1088, 0.7329], ["V", "4e", 0.2177, 0.6553, 0.4614], ["V", "4e", 0.3059, 0.5895, 0.7204], ["O", "4e", 0.0168, 0.6789, 0.9202], ["O", "4e", 0.1696, 0.6978, 0.1938], ["O", "4e", 0.2004, 0.0278, 0.8703], ["O", "4e", 0.2283, 0.0872, 0.2819], ["O", "4e", 0.2541, 0.5068, 0.5805], ["O", "4e", 0.4146, 0.698, 0.9927], ["O", "4e", 0.4416, 0.132, 0.6999]], "relaxed_in": "r²SCAN", "starting_structure": "a calculated one from the Materials Project"}, "ground_state": {"method": "r²SCAN", "program": "dft", "energy_above_hull_meV_per_atom": 0, "magnetic_order": "none"}, "notes_on_the_results": {"notes": ["Without the coupling, neither edge is a threefold level that lies clear of the other bands, so no split-off energy is given."]}, "run_times": {"this_property": ["r²SCAN+SOC single point with band energies (44 atoms, 18 k-points, with a search for the band edges over many further k-points): 48 s on 16 vCPUs (AMD EPYC)."]}}